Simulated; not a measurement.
{"formula": "(NH4)6Sb4(SO4)3F12", "space_group": "P3", "property": "relaxed structure and ground state", "method": {"name": "PBE", "program": "dft", "in_general": "The crystal is relaxed with density functional theory in a plane-wave PAW code, using PBE, a GGA functional, with spin. DFT starts from a learned potential's guess (PET-MAD or PET-OMat) where that lies near the starting structure, and from the starting structure too where the guess goes far. A few collinear magnetic orders are tried wherever a moment survives, and the relaxation keeps the starting symmetry unless such an order lowers it. All this is at 0 K, for perfectly ordered crystals, without zero-point energy, spin–orbit coupling, a Hubbard U or long-range dispersion forces."}, "structure": {"cell": {"a": 17.645, "c": 7.676}, "sites": [["N", "3d", 0.0361, 0.2808, 0], ["N", "3d", 0.0723, 0.4821, 0.6808], ["N", "3d", 0.1114, 0.7333, 0.4725], ["N", "3d", 0.2633, 0.2188, 0.7935], ["N", "3d", 0.3911, 0.1085, 0.3549], ["N", "3d", 0.4475, 0.39, 0.1653], ["H", "3d", 0.006, 0.5628, 0.1721], ["H", "3d", 0.044, 0.2547, 0.1143], ["H", "3d", 0.0139, 0.792, 0.7616], ["H", "3d", 0.0633, 0.2645, 0.8966], ["H", "3d", 0.0714, 0.4797, 0.5446], ["H", "3d", 0.0644, 0.671, 0.509], ["H", "3d", 0.0838, 0.542, 0.7274], ["H", "3d", 0.0681, 0.3488, 0.0144], ["H", "3d", 0.1201, 0.4698, 0.7257], ["H", "3d", 0.0796, 0.7694, 0.4523], ["H", "3d", 0.1409, 0.7325, 0.3572], ["H", "3d", 0.1575, 0.7612, 0.571], ["H", "3d", 0.2551, 0.1595, 0.7512], ["H", "3d", 0.2717, 0.2239, 0.9285], ["H", "3d", 0.2862, 0.0297, 0.9767], ["H", "3d", 0.3177, 0.2686, 0.7299], ["H", "3d", 0.3348, 0.1086, 0.3169], ["H", "3d", 0.3893, 0.0513, 0.3162], ["H", "3d", 0.3877, 0.3321, 0.1735], ["H", "3d", 0.3962, 0.1131, 0.4891], ["H", "3d", 0.4457, 0.1612, 0.3021], ["H", "3d", 0.4216, -0.0116, 0.7229], ["H", "3d", 0.488, 0.3934, 0.2675], ["H", "3d", 0.478, 0.3939, 0.0483], ["Sb", "1a", 0, 0, -0.0135], ["Sb", "1b", "1/3", "2/3", 0.4819], ["Sb", "1c", "2/3", "1/3", 0.3752], ["Sb", "3d", 0.0237, 0.1598, 0.5165], ["Sb", "3d", 0.2104, 0.7132, 0.9589], ["Sb", "3d", 0.4974, 0.1855, 0.875], ["S", "3d", 0.1315, 0.5104, 0.2173], ["S", "3d", 0.1982, 0.1653, 0.2516], ["S", "3d", 0.4914, 0.3462, 0.616], ["O", "3d", 0.0099, 0.8146, 0.4279], ["O", "3d", 0.0217, 0.8811, 0.1436], ["O", "3d", 0.0553, 0.4483, 0.324], ["O", "3d", 0.1313, 0.4703, 0.0436], ["O", "3d", 0.1252, 0.5918, 0.1879], ["O", "3d", 0.2105, 0.0871, 0.2781], ["O", "3d", 0.2157, 0.5335, 0.307], ["O", "3d", 0.2776, 0.2361, 0.1654], ["O", "3d", 0.4096, 0.3498, 0.5933], ["O", "3d", 0.4697, 0.2518, 0.6199], ["O", "3d", 0.5344, 0.3877, 0.7869], ["O", "3d", 0.5526, 0.3915, 0.4669], ["F", "3d", 0.0662, 0.2673, 0.378], ["F", "3d", 0.0955, 0.6386, 0.8425], ["F", "3d", 0.1009, 0.0297, 0.8243], ["F", "3d", 0.1088, 0.2364, 0.7052], ["F", "3d", 0.1516, 0.7605, 0.1002], ["F", "3d", 0.2001, 0.4282, 0.7676], ["F", "3d", 0.2352, 0.6484, 0.6435], ["F", "3d", 0.2476, 0.0599, 0.633], ["F", "3d", 0.3809, 0.162, 0.966], ["F", "3d", 0.4278, 0.089, 0.7076], ["F", "3d", 0.4777, 0.0889, 0.0373], ["F", "3d", 0.5638, 0.2652, 0.2198]], "relaxed_in": "PBE", "starting_structure": "one from the Crystallography Open Database (Waskowska and Lis, Acta Crystallographica C (39,1983-), 1988), to which we added H by geometry, and in which we moved one misplaced Sb site", "before_relaxation": {"space_group": "P3", "cell": {"a": 17.07, "c": 7.515}, "sites": [["N", "3d", 0.0291, 0.2685, 0], ["N", "3d", 0.0606, 0.4868, 0.6887], ["N", "3d", 0.131, 0.7407, 0.4645], ["N", "3d", 0.2683, 0.2304, 0.7914], ["N", "3d", 0.3896, 0.12, 0.3543], ["N", "3d", 0.4556, 0.3905, 0.1487], ["H", "3d", 0.0015, 0.5717, 0.1552], ["H", "3d", 0.0134, 0.2389, 0.1181], ["H", "3d", 0.0231, 0.7862, 0.7935], ["H", "3d", 0.0321, 0.2271, 0.9116], ["H", "3d", 0.0649, 0.4764, 0.5604], ["H", "3d", 0.0701, 0.6901, 0.4951], ["H", "3d", 0.0831, 0.5519, 0.7094], ["H", "3d", 0.0885, 0.3248, 0.0068], ["H", "3d", 0.0976, 0.4678, 0.7576], ["H", "3d", 0.1286, 0.7973, 0.4541], ["H", "3d", 0.1507, 0.7278, 0.3498], ["H", "3d", 0.1744, 0.7477, 0.559], ["H", "3d", 0.2539, 0.1733, 0.7308], ["H", "3d", 0.288, 0.2295, 0.9149], ["H", "3d", 0.3011, 0.0178, 0.9634], ["H", "3d", 0.3174, 0.2821, 0.7264], ["H", "3d", 0.3272, 0.1076, 0.3327], ["H", "3d", 0.391, 0.0629, 0.3463], ["H", "3d", 0.4074, 0.3271, 0.1287], ["H", "3d", 0.4094, 0.1465, 0.4744], ["H", "3d", 0.4307, 0.1632, 0.2639], ["H", "3d", 0.4545, 0.0033, 0.7273], ["H", "3d", 0.4872, 0.3947, 0.2617], ["H", "3d", 0.4993, 0.4105, 0.0491], ["Sb", "1a", 0, 0, 0.0077], ["Sb", "1b", "1/3", "2/3", 0.4666], ["Sb", "1c", "2/3", "1/3", 0.3711], ["Sb", "3d", 0.0239, 0.1556, 0.514], ["Sb", "3d", 0.2175, 0.7233, 0.9621], ["Sb", "3d", 0.5045, 0.199, 0.8701], ["S", "3d", 0.1272, 0.5138, 0.2346], ["S", "3d", 0.1971, 0.1687, 0.2434], ["S", "3d", 0.4978, 0.3628, 0.6027], ["O", "3d", 0.0105, 0.8224, 0.4264], ["O", "3d", 0.0339, 0.8732, 0.1232], ["O", "3d", 0.0396, 0.4502, 0.3115], ["O", "3d", 0.1317, 0.4834, 0.0532], ["O", "3d", 0.1349, 0.6034, 0.2238], ["O", "3d", 0.1972, 0.0808, 0.2483], ["O", "3d", 0.2011, 0.5183, 0.3431], ["O", "3d", 0.2824, 0.2392, 0.1832], ["O", "3d", 0.4187, 0.3699, 0.5562], ["O", "3d", 0.4739, 0.2661, 0.6073], ["O", "3d", 0.5281, 0.4014, 0.783], ["O", "3d", 0.5714, 0.4124, 0.4723], ["F", "3d", 0.063, 0.2652, 0.3803], ["F", "3d", 0.0971, 0.6531, 0.8515], ["F", "3d", 0.1016, 0.0297, 0.8492], ["F", "3d", 0.1081, 0.2343, 0.6973], ["F", "3d", 0.163, 0.7776, 0.0988], ["F", "3d", 0.189, 0.4282, 0.776], ["F", "3d", 0.2374, 0.6546, 0.6256], ["F", "3d", 0.2452, 0.0628, 0.6238], ["F", "3d", 0.4, 0.2003, 0.9679], ["F", "3d", 0.4201, 0.0981, 0.7242], ["F", "3d", 0.4756, 0.1054, 0.0465], ["F", "3d", 0.5625, 0.282, 0.2136]]}}, "values": {"volume_Å3_per_atom": 11.31, "density_g_per_cm3": 2.68, "formation_energy_eV_per_atom": -1.232, "band_gap_eV": 4.2, "least_direct_gap_eV": 4.2, "magnetic_order": "none"}, "notes_on_the_results": {"notes": ["Relaxed (NH₄)₆Sb₄(SO₄)₃F₁₂: space group P3, 183 atoms in the primitive cell, 11.31 Å³ per atom, 2.68 g/cm³", "Neighbours: N1, N2, N3, N4, N5 and N6 have 4 H at 1.03 to 1.05 Å. H1, H5, H8, H10, H14, H16, H18, H19 and H23 have 1 N at 1.04 to 1.05 Å, and face 1 O at 1.76 to 1.92 Å (N–H···O 161 to 177°). H2, H11, H15 and H21 have 1 N at 1.03 Å, and face 1 F at 2.02 to 2.08 Å (N–H···F 145 to 173°). H3, H4, H7, H9, H12, H13 and H20 have 1 N at 1.03 to 1.04 Å, and face 1 F at 1.84 to 1.94 Å (N–H···F 153 to 177°). H6 and H17 have 1 N at 1.03 to 1.04 Å, and face 1 O at 2.03 to 2.05 Å (N–H···O 148 to 168°). H22 has 1 N at 1.04 Å, and faces 1 F at 1.73 Å (N–H···F 157°). H24 has 1 N at 1.03 Å, and faces 1 O at 2.27 Å (N–H···O 174°). Sb1, Sb2 and Sb3 have 3 F at 2.00 to 2.02 Å and 3 O at 2.60 to 2.77 Å [SbF₃ trigonal pyramid]. Sb4 and Sb5 have 4 F (3 at 1.95 to 2.04 and 1 at 2.73 to 2.80 Å) and 2 O at 2.51 to 2.68 Å. Sb6 has 3 F (1 at 1.99, 1 at 2.00 and 1 at 2.01 Å) and 2 O at 2.45 and 2.53 Å. S1, S2 and S3 have 4 O at 1.49 to 1.52 Å. O1, O2, O4, O5, O6, O7, O10 and O11 have 1 S at 1.49 to 1.52 Å and 1 Sb at 2.45 to 2.68 Å (S–O–Sb 112 to 137°). O3, O8 and O9 have 1 S at 1.49 Å. O12 has 1 S at 1.50 Å and 1 Sb at 2.77 Å (S–O–Sb 117°). F1, F5, F9, F11 and F12 have 1 Sb at 1.95 to 2.01 Å. F2, F4, F6, F8 and F10 have 1 H at 1.73 to 1.92 Å on another atom and 1 Sb at 1.99 to 2.04 Å. F3 and F7 have 2 Sb (1 at 2.02 and 1 at 2.73 to 2.80 Å) (140° apart).", "The strongest bonds, judged by their lengths, form separate groups or atoms of several kinds, and the shortest contact between those is H–F at 1.73 Å. Between atoms other than H it is Sb–O at 2.61 Å.", "DFT ends in this structure from the starting structure. From a learned potential's guess it ends with 166 of the 183 atoms over 0.15 Å from their places here, by up to 1.44 Å for H. That is 97 meV higher for all 183 atoms together.", "Formation energy: −1.232 eV per atom, from N₂ molecules, H₂ molecules, rhombohedral Sb (space group R-3m), orthorhombic S₈ (space group Fddd), O₂ molecules and F₂ molecules.", "Magnetism: no moments survive from a start with parallel spins.", "Band gap (PBE): 4.20 eV, direct, at Γ."]}, "run_times": {"this_calculation": ["The learned potential PET-MAD, first guess at the structure, which DFT may not use (183 atoms): 2.9 min on 4 vCPUs (Intel Xeon).", "PBE single point, 2 runs (183 atoms, 9 k-points, spin-polarised): 64 s to 2.0 min each on 16 vCPUs.", "PBE relaxation, 5 runs (183 atoms): from 62 s (24 k-points, 2 steps) to 3.5 min (9 k-points, 16 steps) on 16 vCPUs (AMD EPYC), summing to 8.6 min.", "PBE single point with band energies, 2 runs (183 atoms, 9 k-points): 1.9 min (bands at 21 k-points) and 2.5 min (bands at 26 k-points) on 16 vCPUs.", "Together these used 4.5 vCPU-hours."]}}